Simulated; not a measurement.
{"series": "A molecule parts over two of the surface's atoms (the etchant: HX; the proton's relay: none; the surface: bare GaSb(110); the earlier steps: 2 × HX on one Sb; the atoms to which its halves are drawn: Ga and SbH₂)", "what_changes": "the halogen X", "about": "These values are gathered from the members' own records, and the series may have further members that aren't given here. A pair of members is compared in the methods that have both. The methods disagree on it if two put it in opposite orders, each by more than any stated margin, and it's otherwise too close to tell if one is within that margin. Signs are counted likewise. A percentage is null where the mean size is within the margin. Agreement between methods doesn't show that they're right.", "quantities": [{"quantity": "the barrier from the lowest earlier minimum on the surface to the saddle, in eV", "methods_and_checks": ["Plane-wave PAW DFT on slabs in VASP 6.6.1, with no zero-point terms. A learned potential proposed the structures, r²SCAN+rVV10 converged them, and any other method is a single point on those. This sort of step hasn't been checked against measurements. Where 17 saddles from the same search were set against experiments, mostly for small molecules on silicon and metals, r²SCAN+rVV10's energy from the gas was off by 0.38 eV on average (70% of their mean size), and too low in 16. These checks, and any counts of repeated searches, are from calculations in our DFT code, another code. The quickest 26 of 28 steps that were searched afresh in both codes had the same sort of outcome, though in one a search found only a part of the path. Their r²SCAN+rVV10 barriers and other energies differed by a mean 0.018 eV (under 2%), and by at most 0.05 eV but for two reaction energies (0.13 and 0.28 eV), whose searches probably found different products. The other 2 weren't compared. RPBE has no dispersion term, so can put a state that dispersion binds, as it does a large adsorbed molecule, far too high. The methods' agreement is therefore also counted without it."], "members": [{"member": "Cl", "note": "Its own record lists a doubt. Its path starts after some of the surface's atoms have changed their bonds, whose barrier wasn't calculated.", "r²SCAN+rVV10": 0.67, "HSE06-D3(BJ)": 0.79, "rev-vdW-DF2": 0.61, "RPBE": 0.81}, {"member": "Br", "note": "Its own record lists a doubt. It counts from the gas bound at another site. Its path starts after some of the surface's atoms have changed their bonds, whose barrier wasn't calculated.", "r²SCAN+rVV10": 0.64, "HSE06-D3(BJ)": 0.72, "rev-vdW-DF2": 0.55, "RPBE": 0.65}], "agreement": {"margin": 0.03, "all methods but RPBE": {"on_each_member's_sign": {"agree": 2, "disagree": 0}, "on_each_pair's_order": {"agree": 0, "disagree": 0, "too_close_to_tell": 1}}, "all methods": {"on_each_member's_sign": {"agree": 2, "disagree": 0}, "on_each_pair's_order": {"agree": 0, "disagree": 0, "too_close_to_tell": 1}}, "HSE06-D3(BJ) against r²SCAN+rVV10": {"on_each_member's_sign": {"agree": 2, "disagree": 0}, "on_each_pair's_order": {"agree": 0, "disagree": 0, "too_close_to_tell": 1}, "mean_difference": 0.1, "mean_absolute_difference_as_percent_of_the_mean_size": 15.3, "mean_absolute_difference_in_changes_between_members_as_percent_of_their_mean_size": 133.3}, "rev-vdW-DF2 against r²SCAN+rVV10": {"on_each_member's_sign": {"agree": 2, "disagree": 0}, "on_each_pair's_order": {"agree": 0, "disagree": 0, "too_close_to_tell": 1}, "mean_difference": -0.075, "mean_absolute_difference_as_percent_of_the_mean_size": 11.5, "mean_absolute_difference_in_changes_between_members_as_percent_of_their_mean_size": 100.0}, "RPBE against r²SCAN+rVV10": {"on_each_member's_sign": {"agree": 2, "disagree": 0}, "on_each_pair's_order": {"agree": 0, "disagree": 0, "too_close_to_tell": 1}, "mean_difference": 0.075, "mean_absolute_difference_as_percent_of_the_mean_size": 11.5, "mean_absolute_difference_in_changes_between_members_as_percent_of_their_mean_size": 433.3}}}, {"quantity": "the largest rise on the whole way from the reactants to the products, any desorption included, in eV", "methods_and_checks": ["Plane-wave PAW DFT on slabs in VASP 6.6.1, with no zero-point terms. A learned potential proposed the structures, r²SCAN+rVV10 converged them, and any other method is a single point on those. This sort of step hasn't been checked against measurements. Where 17 saddles from the same search were set against experiments, mostly for small molecules on silicon and metals, r²SCAN+rVV10's energy from the gas was off by 0.38 eV on average (70% of their mean size), and too low in 16. These checks, and any counts of repeated searches, are from calculations in our DFT code, another code. The quickest 26 of 28 steps that were searched afresh in both codes had the same sort of outcome, though in one a search found only a part of the path. Their r²SCAN+rVV10 barriers and other energies differed by a mean 0.018 eV (under 2%), and by at most 0.05 eV but for two reaction energies (0.13 and 0.28 eV), whose searches probably found different products. The other 2 weren't compared. RPBE has no dispersion term, so can put a state that dispersion binds, as it does a large adsorbed molecule, far too high. The methods' agreement is therefore also counted without it."], "members": [{"member": "Cl", "note": "Its own record lists a doubt. Its path starts after some of the surface's atoms have changed their bonds, whose barrier wasn't calculated. In r²SCAN+rVV10 its surface after the step lies 1.06 eV above the lowest product found, so a better way to the gas may need up to that much less.", "r²SCAN+rVV10": 1.31, "HSE06-D3(BJ)": 1.76, "rev-vdW-DF2": 1.12, "RPBE": 0.81}, {"member": "Br", "note": "Its own record lists a doubt. It counts from the gas bound at another site. Its path starts after some of the surface's atoms have changed their bonds, whose barrier wasn't calculated. In r²SCAN+rVV10 its surface after the step lies 1.00 eV above the lowest product found, so a better way to the gas may need up to that much less.", "r²SCAN+rVV10": 1.1, "HSE06-D3(BJ)": 1.5, "rev-vdW-DF2": 0.92, "RPBE": 0.65}], "agreement": {"margin": 0.03, "all methods but RPBE": {"on_each_member's_sign": {"agree": 2, "disagree": 0}, "on_each_pair's_order": {"agree": 1, "disagree": 0}}, "all methods": {"on_each_member's_sign": {"agree": 2, "disagree": 0}, "on_each_pair's_order": {"agree": 1, "disagree": 0}}, "HSE06-D3(BJ) against r²SCAN+rVV10": {"on_each_member's_sign": {"agree": 2, "disagree": 0}, "on_each_pair's_order": {"agree": 1, "disagree": 0}, "mean_difference": 0.425, "mean_absolute_difference_as_percent_of_the_mean_size": 35.3, "mean_absolute_difference_in_changes_between_members_as_percent_of_their_mean_size": 23.8}, "rev-vdW-DF2 against r²SCAN+rVV10": {"on_each_member's_sign": {"agree": 2, "disagree": 0}, "on_each_pair's_order": {"agree": 1, "disagree": 0}, "mean_difference": -0.185, "mean_absolute_difference_as_percent_of_the_mean_size": 15.4, "mean_absolute_difference_in_changes_between_members_as_percent_of_their_mean_size": 4.8}, "RPBE against r²SCAN+rVV10": {"on_each_member's_sign": {"agree": 2, "disagree": 0}, "on_each_pair's_order": {"agree": 1, "disagree": 0}, "mean_difference": -0.475, "mean_absolute_difference_as_percent_of_the_mean_size": 39.4, "mean_absolute_difference_in_changes_between_members_as_percent_of_their_mean_size": 23.8}}}, {"quantity": "the saddle's energy from the gas, in eV", "methods_and_checks": ["Plane-wave PAW DFT on slabs in VASP 6.6.1, with no zero-point terms. A learned potential proposed the structures, r²SCAN+rVV10 converged them, and any other method is a single point on those. This sort of step hasn't been checked against measurements. Where 17 saddles from the same search were set against experiments, mostly for small molecules on silicon and metals, r²SCAN+rVV10's energy from the gas was off by 0.38 eV on average (70% of their mean size), and too low in 16. These checks, and any counts of repeated searches, are from calculations in our DFT code, another code. The quickest 26 of 28 steps that were searched afresh in both codes had the same sort of outcome, though in one a search found only a part of the path. Their r²SCAN+rVV10 barriers and other energies differed by a mean 0.018 eV (under 2%), and by at most 0.05 eV but for two reaction energies (0.13 and 0.28 eV), whose searches probably found different products. The other 2 weren't compared. RPBE has no dispersion term, so can put a state that dispersion binds, as it does a large adsorbed molecule, far too high. The methods' agreement is therefore also counted without it."], "members": [{"member": "Cl", "note": "Its own record lists a doubt. Its path starts after some of the surface's atoms have changed their bonds, whose barrier wasn't calculated.", "r²SCAN+rVV10": 0.24, "HSE06-D3(BJ)": 0.31, "rev-vdW-DF2": 0.22, "RPBE": 0.81}, {"member": "Br", "note": "Its own record lists a doubt. Its path starts after some of the surface's atoms have changed their bonds, whose barrier wasn't calculated.", "r²SCAN+rVV10": 0.11, "HSE06-D3(BJ)": 0.1, "rev-vdW-DF2": 0.05, "RPBE": 0.62}], "agreement": {"margin": 0.03, "all methods but RPBE": {"on_each_member's_sign": {"agree": 2, "disagree": 0}, "on_each_pair's_order": {"agree": 1, "disagree": 0}}, "all methods": {"on_each_member's_sign": {"agree": 2, "disagree": 0}, "on_each_pair's_order": {"agree": 1, "disagree": 0}}, "HSE06-D3(BJ) against r²SCAN+rVV10": {"on_each_member's_sign": {"agree": 2, "disagree": 0}, "on_each_pair's_order": {"agree": 1, "disagree": 0}, "mean_difference": 0.03, "mean_absolute_difference_as_percent_of_the_mean_size": 22.9, "mean_absolute_difference_in_changes_between_members_as_percent_of_their_mean_size": 61.5}, "rev-vdW-DF2 against r²SCAN+rVV10": {"on_each_member's_sign": {"agree": 2, "disagree": 0}, "on_each_pair's_order": {"agree": 1, "disagree": 0}, "mean_difference": -0.04, "mean_absolute_difference_as_percent_of_the_mean_size": 22.9, "mean_absolute_difference_in_changes_between_members_as_percent_of_their_mean_size": 30.8}, "RPBE against r²SCAN+rVV10": {"on_each_member's_sign": {"agree": 2, "disagree": 0}, "on_each_pair's_order": {"agree": 1, "disagree": 0}, "mean_difference": 0.54, "mean_absolute_difference_as_percent_of_the_mean_size": 308.6, "mean_absolute_difference_in_changes_between_members_as_percent_of_their_mean_size": 46.2}}}, {"quantity": "the adsorption energy, in eV", "methods_and_checks": ["Plane-wave PAW DFT on slabs in VASP 6.6.1, with no zero-point terms. A learned potential proposed the structures, r²SCAN+rVV10 converged them, and any other method is a single point on those. This sort of step hasn't been checked against measurements. Where 17 saddles from the same search were set against experiments, mostly for small molecules on silicon and metals, r²SCAN+rVV10's energy from the gas was off by 0.38 eV on average (70% of their mean size), and too low in 16. These checks, and any counts of repeated searches, are from calculations in our DFT code, another code. The quickest 26 of 28 steps that were searched afresh in both codes had the same sort of outcome, though in one a search found only a part of the path. Their r²SCAN+rVV10 barriers and other energies differed by a mean 0.018 eV (under 2%), and by at most 0.05 eV but for two reaction energies (0.13 and 0.28 eV), whose searches probably found different products. The other 2 weren't compared. RPBE has no dispersion term, so can put a state that dispersion binds, as it does a large adsorbed molecule, far too high. The methods' agreement is therefore also counted without it."], "members": [{"member": "Cl", "note": "Its own record lists a doubt. Its path starts after some of the surface's atoms have changed their bonds, whose barrier wasn't calculated.", "r²SCAN+rVV10": -0.43, "HSE06-D3(BJ)": -0.48, "rev-vdW-DF2": -0.39, "RPBE": 0.0}, {"member": "Br", "note": "Its own record lists a doubt. Its path starts after some of the surface's atoms have changed their bonds, whose barrier wasn't calculated.", "r²SCAN+rVV10": -0.53, "HSE06-D3(BJ)": -0.61, "rev-vdW-DF2": -0.5, "RPBE": -0.03}], "agreement": {"margin": 0.03, "all methods but RPBE": {"on_each_member's_sign": {"agree": 2, "disagree": 0}, "on_each_pair's_order": {"agree": 1, "disagree": 0}}, "all methods": {"on_each_member's_sign": {"agree": 0, "disagree": 0, "too_close_to_tell": 2}, "on_each_pair's_order": {"agree": 0, "disagree": 0, "too_close_to_tell": 1}}, "HSE06-D3(BJ) against r²SCAN+rVV10": {"on_each_member's_sign": {"agree": 2, "disagree": 0}, "on_each_pair's_order": {"agree": 1, "disagree": 0}, "mean_difference": -0.065, "mean_absolute_difference_as_percent_of_the_mean_size": 13.5, "mean_absolute_difference_in_changes_between_members_as_percent_of_their_mean_size": 30.0}, "rev-vdW-DF2 against r²SCAN+rVV10": {"on_each_member's_sign": {"agree": 2, "disagree": 0}, "on_each_pair's_order": {"agree": 1, "disagree": 0}, "mean_difference": 0.035, "mean_absolute_difference_as_percent_of_the_mean_size": 7.3, "mean_absolute_difference_in_changes_between_members_as_percent_of_their_mean_size": 10.0}, "RPBE against r²SCAN+rVV10": {"on_each_member's_sign": {"agree": 0, "disagree": 0, "too_close_to_tell": 2}, "on_each_pair's_order": {"agree": 0, "disagree": 0, "too_close_to_tell": 1}, "mean_difference": 0.465, "mean_absolute_difference_as_percent_of_the_mean_size": 96.9, "mean_absolute_difference_in_changes_between_members_as_percent_of_their_mean_size": 70.0}}}, {"quantity": "the reaction energy, in eV", "methods_and_checks": ["Plane-wave PAW DFT on slabs in VASP 6.6.1, with no zero-point terms. A learned potential proposed the structures, r²SCAN+rVV10 converged them, and any other method is a single point on those. This sort of step hasn't been checked against measurements. Where 17 saddles from the same search were set against experiments, mostly for small molecules on silicon and metals, r²SCAN+rVV10's energy from the gas was off by 0.38 eV on average (70% of their mean size), and too low in 16. These checks, and any counts of repeated searches, are from calculations in our DFT code, another code. The quickest 26 of 28 steps that were searched afresh in both codes had the same sort of outcome, though in one a search found only a part of the path. Their r²SCAN+rVV10 barriers and other energies differed by a mean 0.018 eV (under 2%), and by at most 0.05 eV but for two reaction energies (0.13 and 0.28 eV), whose searches probably found different products. The other 2 weren't compared. RPBE has no dispersion term, so can put a state that dispersion binds, as it does a large adsorbed molecule, far too high. The methods' agreement is therefore also counted without it."], "members": [{"member": "Cl", "note": "Its own record lists a doubt. Its path starts after some of the surface's atoms have changed their bonds, whose barrier wasn't calculated. It's to the lowest product found, which is at another bond or site than the path. The path's own is +0.88 eV in r²SCAN+rVV10.", "r²SCAN+rVV10": -0.18, "HSE06-D3(BJ)": 0.16, "rev-vdW-DF2": -0.22, "RPBE": -0.5}, {"member": "Br", "note": "Its own record lists a doubt. Its path starts after some of the surface's atoms have changed their bonds, whose barrier wasn't calculated. It's to the lowest product found. The path's own is +0.57 eV in r²SCAN+rVV10.", "r²SCAN+rVV10": -0.43, "HSE06-D3(BJ)": -0.19, "rev-vdW-DF2": -0.49, "RPBE": -0.68}], "agreement": {"margin": 0.03, "all methods but RPBE": {"on_each_member's_sign": {"agree": 1, "disagree": 1}, "on_each_pair's_order": {"agree": 1, "disagree": 0}}, "all methods": {"on_each_member's_sign": {"agree": 1, "disagree": 1}, "on_each_pair's_order": {"agree": 1, "disagree": 0}}, "HSE06-D3(BJ) against r²SCAN+rVV10": {"on_each_member's_sign": {"agree": 1, "disagree": 1}, "on_each_pair's_order": {"agree": 1, "disagree": 0}, "mean_difference": 0.29, "mean_absolute_difference_as_percent_of_the_mean_size": 95.1, "mean_absolute_difference_in_changes_between_members_as_percent_of_their_mean_size": 40.0}, "rev-vdW-DF2 against r²SCAN+rVV10": {"on_each_member's_sign": {"agree": 2, "disagree": 0}, "on_each_pair's_order": {"agree": 1, "disagree": 0}, "mean_difference": -0.05, "mean_absolute_difference_as_percent_of_the_mean_size": 16.4, "mean_absolute_difference_in_changes_between_members_as_percent_of_their_mean_size": 8.0}, "RPBE against r²SCAN+rVV10": {"on_each_member's_sign": {"agree": 2, "disagree": 0}, "on_each_pair's_order": {"agree": 1, "disagree": 0}, "mean_difference": -0.285, "mean_absolute_difference_as_percent_of_the_mean_size": 93.4, "mean_absolute_difference_in_changes_between_members_as_percent_of_their_mean_size": 28.0}}}]}